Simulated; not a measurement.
{"formula": "Hf3GeO8", "space_group": "I-42m", "property": "core-level binding energy in X-ray photoemission", "of": {"line": "Hf 4f7/2"}, "method": {"name": "HSE06 without the valence electrons' spin–orbit coupling, with a core electron taken out of one atom in a supercell of 96 atoms, and the valence electrons relaxed (ΔSCF)", "program": "dft", "known_error": "In our tests without moments, this calculation in HSE06 put 15 measured lines of elements past Ti too low by 0.4 to 2.8 eV, so only differences between one element's crystals should be set against measurements."}, "notes": ["The hole leaves the supercell charged. The DFT code adds 0.45 eV for its periodic images, with the electrons' permittivity of 4.3 to 4.6 that it gives in r²SCAN.", "Counted from the valence band's top, an energy tells as much of that top as of the atom's charge, and a spectrum that is counted from the Fermi level would lie higher.", "The sites of Hf are numbered as the structure lists them, and a value without a site is the mean over its atoms.", "The energies are the calculation's own, with no measured line to set their scale. In the supercell, the DFT code's search for a lower state of the electrons was off. Satellites, vibrations and surfaces are left out.", "The remaining notes are on the crystal's structure and ground state.", "The gap in r²SCAN is typically 20 to 30% too narrow, by our tests."], "structure": {"cell": {"a": 4.984, "c": 10.442}, "sites": [["Hf", "2a", 0, 0, 0], ["Hf", "4d", 0, 0.5, 0.25], ["Ge", "2b", 0, 0, 0.5], ["O", "8i", 0.1966, 0.1966, 0.1599], ["O", "8i", 0.2148, 0.2148, 0.4113]], "relaxed_in": "r²SCAN", "starting_structure": "a calculated one from the Materials Project"}, "values": {"binding_energy_from_the_valence_band_top_eV": 13.69, "binding_energy_from_the_valence_band_top_by_site_eV": {"Hf1": 13.89, "Hf2": 13.59}, "counted_from": "the valence band's top"}, "ground_state": {"method": "r²SCAN", "program": "dft", "energy_above_hull_meV_per_atom": 12, "magnetic_order": "none"}, "notes_on_the_results": {"notes": ["The same calculation in plain r²SCAN gives a mean of 14.97 eV. Part of that difference is the core's own, and alike in all of the element's crystals."]}, "run_times": {"this_property": ["HSE06 single point (12 atoms, 72 k-points): 21 s on 16 vCPUs (AMD EPYC).", "r²SCAN DFPT permittivity and Born charges with their ground state (12 atoms, 75 k-points, further k-points of its own for the field's response): 18 s on 4 vCPUs (AMD EPYC).", "pydefect, image-charge correction: 1 s on 4 vCPUs (Intel Xeon).", "HSE06 ΔSCF core-level binding energy from a ground state and a spin-polarised core-hole run, 2 runs (96 atoms, 9 k-points): 27 to 29 min each on 32 vCPUs (AMD EPYC).", "r²SCAN single point (12 atoms, 72 k-points): 9 s on 4 vCPUs (AMD EPYC).", "r²SCAN ΔSCF core-level binding energy from a ground state and a spin-polarised core-hole run, 2 runs (96 atoms, 9 k-points): 2.2 to 2.9 min each on 16 vCPUs (AMD EPYC).", "Together these used 31 vCPU-hours."]}}